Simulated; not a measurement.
{"formula": "Li2ZrAs2", "space_group": "P-3m1", "property": "electric field gradients and quadrupole couplings", "method": {"name": "r²SCAN", "program": "dft", "known_error": "In our tests on 74 crystals, 83 quadrupole couplings of various elements lay typically 10% from the measured ones, and within 25% four times in five, though small ones can be far off."}, "notes": ["The gradients are for atoms at rest. Vzz is the tensor's principal value of largest size. A coupling is the size of eQVzz/h, for the isotope's tabulated quadrupole moment Q (Stone, IAEA, INDC(NDS)-0833, 2021)."], "caution": "Some of these results are doubtful; see the notes after them.", "values": {"sites": {"Li": {"Vzz_1e21_V_per_m2": 0.0}, "Zr": {"Vzz_1e21_V_per_m2": -2.53, "asymmetry": 0.0, "isotope": "91Zr", "quadrupole_coupling_size_MHz": 10.8, "highest_NQR_line_MHz": 3.24}, "As": {"Vzz_1e21_V_per_m2": -0.74, "asymmetry": 0.0, "Vzz_axis": "along c (towards a neighbouring Li)", "isotope": "75As", "quadrupole_coupling_size_MHz": 5.55, "highest_NQR_line_MHz": 2.78}}}, "structure": {"cell": {"a": 3.982, "c": 6.789}, "sites": [["Li", "2d", "1/3", "2/3", 0.3754], ["Zr", "1a", 0, 0, 0], ["As", "2d", "1/3", "2/3", 0.7726]], "relaxed_in": "r²SCAN", "starting_structure": "a calculated one, made by putting other elements into a structure from the Materials Project or the Crystallography Open Database and relaxing it with the learned potential PET-OMat"}, "ground_state": {"method": "r²SCAN", "program": "dft", "energy_above_hull_meV_per_atom": 0, "magnetic_order": "none"}, "notes_on_the_results": {"notes": ["By Löwdin's projections, As's p orbital along the axis of Vzz holds 1.47 electrons, and the two across it 1.44 each on average. These counts move charge from anions to cations, so they compare only between sites with like neighbours, and to about 0.03 electron. In our tests an imbalance of under 0.2 electron followed the gradient poorly.", "At Li, Vzz is under 0.005 in size, and is counted as zero.", "At Zr, a coarser mesh of k-points may change the gradient by up to a quarter, or by 0.04 × 10²¹ V/m² where it is small."]}, "run_times": {"this_property": ["r²SCAN single point with electric field gradients (5 atoms, 4,356 k-points): 8 s on 16 vCPUs (Intel Xeon).", "r²SCAN single point with electric field gradients (5 atoms, 2,430 k-points): 18 s on 4 vCPUs (Intel Xeon).", "r²SCAN single point (5 atoms, 1,125 k-points): 13 s on 4 vCPUs (Intel Xeon).", "Together these used 4.2 vCPU-minutes."]}}